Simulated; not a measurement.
{"step": "CH3C(C)CHC* + O* → CH2C(C)CHC* + OH*", "face": "Ru(0001)", "about": "Part of a network of reactions for the thermal atomic layer deposition of Ru on itself. The slab was cut from the crystal at rev-vdW-DF2's lattice (a = 2.711, c = 4.276 Å), and is 6.4 Å thick, with its lowest 50% of atoms held. In rev-vdW-DF2's tests of this slab with Cl, CO and an adatom, a finer k-mesh than the energies' moved an energy of adsorption by up to 0.01 eV (0.5%), a wider cell (where the site was the same) by 0.01 eV (0.6%), and more held layers by 0.07 eV (3.3%), where the percentages are of those energies' mean size.", "method": "Plane-wave PAW DFT in our DFT code. rev-vdW-DF2 made the structures and vibrations, from starts that learned potentials proposed, and r²SCAN+rVV10, optB88-vdW and RPBE are single points on those structures. optB88-vdW is close kin to rev-vdW-DF2, so their agreement shows little, and RPBE has no dispersion, so it binds large fragments too weakly. A star marks what is adsorbed. Each fragment is alone in its cell on a clean face, where a film that grows is crowded and rough. Energies are electronic, with no zero-point energy unless they say so. The slab is Ru64, with its lowest 32 atoms held, in a cell of 1.02 nm² by 25 Å, with a dipole correction. Its k-mesh is 2×2 shifted for structures and 3×3 shifted for energies, which are extrapolated from a Gaussian smearing of 0.2 eV. Each energy had a search for lower electronic states. rev-vdW-DF2's also tested for a magnet, and the other methods have spin only where it found one. Wavenumbers are with the slab held still, so by the reduced mass the stretch of a bond to one of its atoms is too low, by up to about half where that atom is much the lighter. Reactants and products are each at their lowest found, and apart, from runs that aren't among those timed here. Atoms count as bonded within 1.22 times the sum of their covalent radii plus 0.1 Å, and hollows of different stacking aren't told apart.", "search": "The learned potential PET-MAD began 18 scans and 40 guesses with the bonds half made, and refined the lowest, which it also tried at 24 other places. Another learned potential climbed from 32 copies of the lowest tops. DFT tried 4 of the lowest paths, and a lower one may exist. Moves between sites and conformers are taken to be faster than the step. One calculator jumped between all these structures, which is the likely cause of any warning on its trajectory's energy.", "known_errors": ["Against 15 barriers of small molecules on Ru, Rh, Ir and NiAl, derived from measurements (three are those of functionals that match molecular beams, one of them RPBE), the mean absolute error was 0.41 eV (46% of the mean size) in rev-vdW-DF2, 0.50 (55%) in r²SCAN+rVV10, 0.35 (39%) in optB88-vdW and 0.16 (18%) in RPBE. On average rev-vdW-DF2 put the 7 from the gas 0.56 eV (77%) too low, the 5 splittings on the surface 0.29 eV (31%) too low and the 3 recombinations 0.28 eV (22%) too high. In rev-vdW-DF2, 29 differences between them of over 0.2 eV (0.87 on average) were 58% off, and 86% had the right sign. So rev-vdW-DF2 missed our pass mark (0.2 eV and 25%, with differences under 50% off and 85% right in sign). RPBE met it. Trends between faces are barely tested. No measured case had a halogen, a precursor or a large ligand, or was on Mo or a silicide.", "A random 162 steps were searched again on PET-MAD alone, about three times as hard and from another seed. In rev-vdW-DF2 its top was over 0.1 eV lower (about 14% of a typical barrier) in 24, and that much higher in 11. Only 10 of the lower ones were converged saddles that lead to the products, and those were at most 0.5 eV lower.", "As a test of the program alone, VASP made r²SCAN+rVV10 single points on the same structures for 1099 steps of smaller fragments without spin. Its barriers differed from our DFT code's by a mean 0.004 eV (0.6% of their mean size), and by at most 0.03."], "outcome": "The top is a saddle that was converged on DFT's forces, with a negative curvature along its mode. DFT relaxations from its two sides gave the structures before and after it. Those could stop at 0.05 eV/Å, so either may be a shelf and no true minimum.", "top_above_the_reactants_eV": {"rev-vdW-DF2": 1.48, "r²SCAN+rVV10": 1.53, "optB88-vdW": 1.5, "RPBE": 1.58, "range": "0.10 eV, 7% of their mean size (0.05 eV without RPBE)"}, "reaction_energy_eV": {"rev-vdW-DF2": 0.64, "r²SCAN+rVV10": 0.6, "optB88-vdW": 0.71, "RPBE": 0.83, "range": "0.23 eV, 33% of their mean size (0.11 eV without RPBE)", "signs": "agree"}, "rates": {"about": "By transition-state theory, at kT/h over the highest in free energy of the top and the two sides, with no tunnelling, diffusion or count of equivalent paths. Where two fragments meet, a constant is per site, and is to be multiplied by both coverages. The adsorbate's atoms vibrate harmonically on a rigid slab, with imaginary modes and those under 50 cm⁻¹ raised to that, which understates the entropy of what is loosely bound.", "°C": [200, 300, 400], "forward": {"rev-vdW-DF2_zero_point_change_to_the_top_eV": -0.13, "rev-vdW-DF2_prefactor_over_the_top_at_300_°C_per_s": "2.3e+12", "log10_rate_constant_per_s": {"rev-vdW-DF2": [-2.0, 0.5, 2.3], "r²SCAN+rVV10": [-2.6, 0.0, 1.9], "optB88-vdW": [-2.3, 0.3, 2.1], "RPBE": [-3.2, -0.4, 1.5], "range": [1.2, 0.9, 0.8], "range_without_RPBE": [0.6, 0.5, 0.4]}}, "backward": {"rev-vdW-DF2_zero_point_change_to_the_top_eV": -0.1, "rev-vdW-DF2_prefactor_over_the_top_at_300_°C_per_s": "3.2e+12", "log10_rate_constant_per_s": {"rev-vdW-DF2": [4.6, 6.0, 7.0], "r²SCAN+rVV10": [3.7, 5.2, 6.3], "optB88-vdW": [5.1, 6.4, 7.3], "RPBE": [5.6, 6.8, 7.6], "range": [1.9, 1.6, 1.3], "range_without_RPBE": [1.4, 1.2, 1.0]}}}, "in_rev-vdW-DF2": {"apart": {"CH3C(C)CHC*": "C to 3 Ru (×2); C to 1 Ru (×2)", "O*": "O to 3 Ru", "CH2C(C)CHC*": "C to 3 Ru (×2); C to 1 Ru (×3)", "OH*": "O to 3 Ru"}, "along_the_path": {"before": {"eV_against_the_top_on_the_structures_mesh": -1.1, "parting_C6–H7_Å": 1.1, "forming_H7–O10_Å": 2.16, "bonded": "C to 3 Ru (×2); C to 1 Ru (×2); O to 3 Ru"}, "top": {"eV_against_the_top_on_the_structures_mesh": 0.0, "parting_C6–H7_Å": 1.54, "forming_H7–O10_Å": 1.13, "bonded": "C to 3 Ru (×2); C to 1 Ru; O to 3 Ru"}, "after": {"eV_against_the_top_on_the_structures_mesh": -0.14, "parting_C6–H7_Å": 2.43, "forming_H7–O10_Å": 0.98, "bonded": "C to 3 Ru (×2); C to 1 Ru; O to 3 Ru"}}, "at_the_top": {"bonds_to_the_slab_Å": {"C1–Ru(s)": [2.0, 2.03, 2.08], "C2–Ru(s)": [2.29], "C5–Ru(s)": [1.95, 2.03, 2.13], "O10–Ru(s)": [2.08, 2.12, 2.15]}, "own_bonds_Å": {"C1–C2": 1.43, "C2–C4": 1.46, "C4–C5": 1.46, "C4–C6": 1.4}, "bader_charge_e": -1.58, "bader_charges_e": {"C1": -0.49, "C2": -0.09, "C4": 0.02, "C5": -0.5, "C6": -0.15, "O10": -0.99}, "work_function_eV": {"clean": 5.3, "with_it": 4.78}, "d_band_centre_of_the_bonded_atoms_when_clean_eV": -1.46, "largest_move_of_a_slab_atom_Å": 0.13, "wavenumbers_cm-1": "826i 170 217 276 294 312 357 403 450 475 497 540 560 591 662 680 837 910 930 1009 1122 1161 1224 1240 1287 1396 1508 3016 3022 3116", "structure_Å": "C1 0.00 0.00 1.30; C2 -0.99 -0.35 2.27; H3 -1.42 0.44 2.90; C4 -1.51 -1.70 2.47; C5 -1.34 -2.51 1.27; C6 -2.47 -2.05 3.43; H7 -3.64 -2.12 2.44; H8 -2.61 -3.11 3.63; H9 -2.68 -1.35 4.25; O10 -4.18 -2.29 1.46; Ru(s) 1.33 -0.85 0.09; Ru(s) -0.08 1.61 0.08; Ru(s) -1.49 -0.76 0.07; Ru(s) -2.84 -3.20 0.11; Ru(s) 0.00 -3.24 0.06; Ru(s) -5.53 -3.17 0.03; Ru(s) -4.19 -0.78 0.03"}}, "run_times": ["a search for a fragment's poses with the learned potential PET-MAD (73 atoms): 247 s on 16 vCPUs (AMD EPYC).", "a search for a step's saddles with the learned potential PET-MAD (74 atoms): 467 s on 16 vCPUs (AMD EPYC).", "rev-vdW-DF2 search for a saddle and its ends in our DFT code, with the learned potential PET-MAD choosing the steps, 2 runs (74 atoms): 326 to 707 s each on 16 vCPUs (AMD EPYC).", "rev-vdW-DF2 relaxation of a slab in our DFT code (64 atoms): 29 s on 16 vCPUs (AMD EPYC).", "rev-vdW-DF2 single point on a slab in our DFT code, with a search for lower electronic states, 3 runs (64 to 74 atoms): 18 to 349 s each on 16 vCPUs (AMD EPYC).", "r²SCAN+rVV10 single point on a slab in our DFT code, with a search for lower electronic states, 2 runs (64 to 74 atoms): 115 to 230 s each on 16 vCPUs (AMD EPYC).", "optB88-vdW single point on a slab in our DFT code, with a search for lower electronic states, 2 runs (64 to 74 atoms): 35 to 71 s each on 16 vCPUs (AMD EPYC).", "RPBE single point on a slab in our DFT code, with a search for lower electronic states, 2 runs (64 to 74 atoms): 31 to 51 s each on 16 vCPUs (AMD EPYC).", "searches for saddles and their ends with a learned potential, and not DFT (74 atoms): 16 s on one shared H100.", "rev-vdW-DF2 force constants of an adsorbate by finite differences in our DFT code, 2 runs (74 atoms): 477 to 557 s each on 16 vCPUs (AMD EPYC)."]}